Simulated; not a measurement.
{"material": "amorphous Ga₂₄Sb₁₂Se₆₄", "family": "infrared chalcogenide glasses", "design": {"base": "Se", "second": "Ga", "second_percent": 24, "third": "Sb", "third_percent": 12, "fourth": null, "fourth_percent": 0}, "nominal_atomic_percent": {"Ga": 24.0, "Sb": 12.0, "Se": 64.0}, "method": "One cell of this glass. A learned potential (a NEP) made a melt of about 100 atoms at 1400 K. The DFT code then cooled it on r²SCAN+rVV10's own forces, from 1200 to 300 K at 14 K/ps under 0.3 GPa, at Γ, with large-core PAW datasets, a cutoff of 300 eV, a smearing of 0.15 eV, steps of 10 fs and a loose convergence of the electrons. It then relaxed the atoms and the volume at 0 K, with its usual datasets. One cell's values scatter about the glass's. The load was chosen to bring six trial glasses near their measured densities when a learned potential cooled them. So fast a quench leaves more disorder than a real glass has, and the composition may really crystallise or unmix. The DFT code calculated the cells in r²SCAN+rVV10 at Γ, without spin. A cell counts as relaxed if no force is over 0.15 eV/Å. A learned potential proposes how the ions follow a strain or a field, and directions in which it slides are pinned. That can leave one cell's modulus a fifth too high. The moduli are Voigt's averages, an upper bound. Neighbours are counted within 0.4 Å of the sum of their covalent radii but not across four-membered rings, and their means are over the atoms. The mean bond length averages each kind of bond's median. The formation energy is from the elements' crystals, in the same build and at the same cutoff but on their own k-meshes, with no correction. The electrons' responses are plain r²SCAN's. ε∞ and the Born charges are by perturbation theory, on a shifted 2×2×2 mesh. The spectrum is the DFT code's, of independent electrons on a 2×2×2 mesh, with the empty bands raised by HSE06's shift. Tauc's line is fitted where α is 100,000 to 400,000 per cm. The index is at 1550 nm, from that spectrum alone. The index leaves out the defects' absorption, below the Tauc gap or under 0.25 eV in r²SCAN. From that cut up to the foot of the range of Tauc's fit, or to 0.2 eV above the cut if that is higher, ε₂ is capped by a curve of Tauc's form, (1 − cut/E)², which is scaled to meet the spectrum there, so that ε₂ falls to zero with no step. That shape is a choice. The cut, and the share of ε₂ that the cap keeps, are the whole glass's. A nearly gapless cell's index can be a fifth from the others'. In plain r²SCAN this cell's gap is 1.22 eV at Γ, but 1.16 eV on the spectrum's mesh, so a gap at Γ overstates its band gap.", "check_against_measurements": "None of these values has been checked against measurements.", "atoms_in_the_cell": {"Ga": 24, "Sb": 12, "Se": 64}, "density_g_per_cm3": 4.814, "youngs_modulus_gpa": null, "mean_coordination": 2.94, "mean_bond_length_angstrom": 2.487, "formation_energy_ev_per_atom": -0.406, "static_dielectric_constant": 16.507, "refractive_index": 2.76, "tauc_gap_ev": 1.705, "bulk_modulus_gpa": null, "shear_modulus_gpa": null, "electronic_dielectric_constant": 7.786, "hse06_gap_between_levels_at_gamma_ev": 1.752, "failures": [], "structure_relaxed_by_dft": {"cubic_cell_side_angstrom": 14.136, "positions_angstrom": {"Ga": [[11.794, 7.816, 9.043], [0.544, 4.867, 10.864], [2.68, 10.511, 5.207], [6.228, 11.236, 4.066], [0.613, 8.431, 10.054], [5.25, 4.208, 8.997], [3.573, 3.882, 5.719], [3.474, 10.013, 10.874], [0.11, 12.953, 5.765], [2.911, 1.247, 3.619], [10.387, 1.19, 8.615], [7.415, 9.078, 9.654], [13.537, 7.236, 14.101], [5.846, 6.489, 14.128], [9.684, 6.114, 0.884], [7.618, 12.583, 0.937], [11.223, 13.426, 13.482], [7.062, 9.193, 1.149], [3.728, 4.061, 12.206], [4.369, 4.466, 2.397], [2.43, 2.53, 9.077], [13.819, 8.635, 3.543], [11.09, 5.95, 12.38], [13.508, 10.029, 6.93]], "Sb": [[8.8, 11.718, 11.29], [8.989, 3.827, 4.124], [3.001, 7.214, 3.954], [4.131, 13.414, 9.301], [14.01, 0.118, 1.201], [9.669, 11.146, 3.615], [11.624, 2.908, 0.769], [8.314, 5.617, 7.885], [3.571, 11.947, 0.45], [11.449, 6.898, 5.314], [5.197, 1.564, 0.033], [11.125, 0.358, 5.219]], "Se": [[7.557, 6.865, 1.778], [0.108, 6.695, 2.124], [9.026, 10.56, 0.951], [12.708, 1.156, 13.12], [3.079, 4.655, 7.935], [6.066, 8.707, 13.092], [11.139, 7.852, 13.955], [10.895, 3.488, 7.76], [1.561, 10.068, 3.096], [5.684, 10.756, 10.298], [1.406, 4.263, 4.714], [12.381, 13.96, 8.882], [0.362, 2.644, 10.18], [2.848, 9.158, 13.079], [6.087, 4.648, 12.591], [7.562, 13.142, 3.263], [0.483, 9.054, 12.579], [3.733, 6.395, 1.09], [12.95, 9.944, 9.339], [8.918, 0.307, 13.97], [9.838, 1.275, 1.814], [9.326, 1.646, 10.686], [6.18, 5.953, 10.36], [8.158, 8.169, 11.821], [12.317, 11.535, 5.477], [2.534, 0.523, 7.767], [10.156, 6.792, 10.394], [11.273, 3.155, 5.474], [2.124, 3.398, 2.574], [5.869, 12.386, 13.449], [5.048, 11.522, 7.752], [4.576, 1.833, 5.159], [13.11, 1.991, 2.767], [6.439, 7.501, 8.092], [6.826, 3.568, 7.331], [6.26, 3.223, 1.725], [11.322, 8.683, 3.364], [9.418, 4.505, 13.275], [12.213, 12.371, 1.268], [2.105, 12.096, 10.697], [1.268, 13.603, 3.763], [10.467, 8.393, 7.137], [8.997, 10.702, 8.929], [13.278, 0.781, 6.897], [2.711, 8.702, 9.106], [4.458, 2.434, 10.488], [9.217, 0.12, 6.807], [4.418, 12.262, 5.313], [5.166, 9.954, 2.336], [2.577, 5.913, 11.394], [7.696, 14.107, 10.715], [4.99, 5.504, 4.515], [2.427, 13.476, 12.615], [1.404, 11.403, 7.095], [13.313, 5.097, 12.899], [3.939, 8.588, 5.847], [8.67, 6.141, 5.237], [2.835, 2.59, 13.882], [7.963, 9.913, 5.066], [13.818, 6.407, 9.096], [14.097, 7.92, 5.878], [10.845, 5.0, 2.706], [4.295, 0.006, 1.952], [11.278, 12.306, 11.399]]}}, "notes_on_the_results": {"why_null": "Values of youngs_modulus_gpa, bulk_modulus_gpa and shear_modulus_gpa that aren't known to be sound are left out."}, "run_times": ["melt and quench on a learned NEP in LAMMPS, and an anneal on PET-MAD-S 1.6, of which only 4 hot melts are used here, 6 runs (100 atoms): 1,305 to 1,489 s each on 4 vCPUs (AMD EPYC).", "r²SCAN+rVV10 dynamics in the DFT code, for one of a quench's four stages, 16 runs (100 atoms): 181 to 305 s each on one H100.", "r²SCAN+rVV10 relaxation, 4 runs (100 atoms): 75 to 209 s each on 8 vCPUs (AMD EPYC, Intel Xeon).", "r²SCAN optical spectrum and HSE06 levels in the DFT code, 4 runs (100 atoms): 204 to 439 s each on 16 vCPUs (Intel Xeon).", "r²SCAN+rVV10 elastic constants in the DFT code, with the ions' moves proposed by the learned potential PET-MAD-S 1.6, 4 runs (100 atoms): 213 to 583 s each on 16 vCPUs (AMD EPYC, Intel Xeon).", "r²SCAN response to a field in the DFT code, 4 runs (100 atoms): 20 to 24 s each on one H100.", "r²SCAN+rVV10 force constants in the DFT code, along moves proposed by the learned potential PET-MAD-S 1.6, 4 runs (100 atoms): 116 to 391 s each on 16 vCPUs (AMD EPYC, Intel Xeon)."]}